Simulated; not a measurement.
{"formula": "LaCoCu", "space_group": "P2_1/c", "property": "relaxed structure and formation energy", "method": {"name": "r²SCAN", "program": "dft", "known_error": "On magnetic metals in our tests, it missed measured formation enthalpies by 0.08 eV per atom and volumes by 2% on average. Its competing phases and elements may have used any of our builds. Put on one zero, their energies agreed within 0.13 meV per atom in nine of ten, but about one magnetic run in fifty ended in another state."}, "notes": ["A learned potential took the relaxation's first steps, and DFT finished it. No distortion of lower symmetry was looked for, except any that an order of spins or orbitals brings, so the crystal may be unstable against one.", "The hull is built from a list of measured and predicted phases of these elements, in the same method. Most of those were relaxed by a learned potential and then loosely by DFT, which in a few left the potential's cell as it was.", "In our tests the cohesive energies of 22 transition metals missed by 0.4 eV per atom on average, and a compound carries its elements' errors in proportion.", "The states at the Fermi level are averaged over about 0.1 eV.", "The formation energy is relative to double hcp La, ferromagnetic fcc Co (lower in r²SCAN than its usual form) and fcc Cu.", "Our list of phases has no other structure of this formula, so none was compared.", "r²SCAN puts the magnetic metals Cr, Fe and Co too low in energy beside many of their compounds, so one that has been made can seem unstable, most of all where that element is among its competing phases. In our tests, the formation energies of CoSb, Co₂P, Zr₂Co, HfCo₂, FeGe, FeSi and Cr₃Si lay about 0.1 to 0.2 eV per atom above measured ones, but those of Pt's alloys with Cr or Fe (CrPt₃, FePt, FePt₃ and Fe₃Pt) lay about as far below.", "r²SCAN can give a metal moments that are too large, or that the real one lacks, and can choose the wrong order."], "structure": {"cell": {"a": 5.927, "b": 5.499, "c": 7.59, "beta": 112.37}, "sites": [["La", "4e", 0.2061, 0.1156, 0.3805], ["Co", "4e", 0.1796, 0.602, 0.5333], ["Cu", "4e", 0.4005, 0.6015, 0.3086]], "relaxed_in": "r²SCAN", "before_relaxation": {"source": "a calculated one from the Alexandria database", "space_group": "P2_1/c", "cell": {"a": 6.043, "b": 5.346, "c": 7.438, "beta": 111}, "sites": [["La", "4e", 0.1979, 0.0969, 0.3766], ["Co", "4e", 0.1811, 0.6147, 0.5431], ["Cu", "4e", 0.4146, 0.5893, 0.3152]]}}, "values": {"formation_energy_eV_per_atom": 0.025, "energy_above_hull_meV_per_atom": 146, "cohesive_energy_eV_per_atom": 4.16, "band_gap_eV": 0.0, "states_at_fermi_level_per_eV_per_atom": 0.73, "unenhanced_sommerfeld_coefficient_mJ_per_K2_per_mol_of_atoms": 1.71, "density_g_per_cm3": 7.59, "volume_Å3_per_atom": 19.06, "magnetic_order": "antiferromagnetic", "kind_of_order_is_decided_in_this_method": true, "net_moment_μB_per_formula_unit": 0.0, "dimensions_of_bonding": 3, "is_polar": false, "nearest_neighbours_Å": {"Co–Co": 2.29, "Co–Cu": 2.51, "La–Co": 2.84}, "neighbours": {"La": "5 Co at 2.84 to 3.10 Å, 6 Cu at 3.04 to 3.33 Å and 4 La (1 at 3.50, 2 at 3.71 and 1 at 3.77 Å)", "Co": "1 Co at 2.29 Å, 3 Cu (1 at 2.51, 1 at 2.57 and 1 at 2.58 Å) and 5 La at 2.84 to 3.10 Å", "Cu": "3 Co (1 at 2.51, 1 at 2.57 and 1 at 2.58 Å), 3 Cu (1 at 2.91 and 2 at 3.25 Å) and 6 La at 3.04 to 3.33 Å"}, "lowest_mixture_of_other_formulas": [{"formula": "LaCu2", "space_group": "P6/mmm", "share_of_atoms": 0.5, "formation_energy_eV_per_atom": -0.195, "structure_is_from": "the Materials Project"}, {"formula": "LaCo3", "space_group": "R-3m", "share_of_atoms": 0.333, "formation_energy_eV_per_atom": -0.036, "structure_is_from": "Alexandria"}, {"formula": "LaCo", "space_group": "P6_3/mmc", "share_of_atoms": 0.167, "formation_energy_eV_per_atom": -0.07, "structure_is_from": "our own calculations"}], "energy_above_that_mixture_meV_per_atom": 146}, "run_times": {"relaxation_and_ground_state": ["The learned potential PET-OMat, first guess at the structure, which DFT may not use (12 atoms): 9 s on 4 vCPUs (AMD EPYC).", "r²SCAN single point, 2 runs (12 atoms): 23 s (36 k-points, spin-polarised) and 32 s (160 k-points, light settings) on 4 vCPUs (Intel Xeon).", "r²SCAN single point, 17 runs (spin-polarised): from 9 s (12 atoms, 160 k-points, light settings) to 3.9 min (24 atoms, 80 k-points, light settings) on 16 vCPUs, summing to 15 min.", "r²SCAN relaxation, 4 runs (spin-polarised): from 30 s (12 atoms, 180 k-points, 7 steps) to 3.4 min (12 atoms, 420 k-points, 6 steps) on 16 vCPUs, summing to 6.2 min.", "r²SCAN single point, 2 runs (spin-polarised, light settings): 38 s (24 atoms, 80 k-points) and 3.5 min (12 atoms, 160 k-points) on 16 vCPUs (AMD EPYC).", "r²SCAN single point with band energies, 2 runs (12 atoms, 420 k-points, spin-polarised): 3.0 min (bands at 249 k-points) and 4.1 min (bands at 250 k-points) on 16 vCPUs (Intel Xeon).", "Together these used 8.8 vCPU-hours."]}}